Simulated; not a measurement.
{"pair": "B–Cl", "atomic_numbers": [5, 17], "series": ["Short-range repulsion between B and another atom", "Short-range repulsion between Cl and another atom"], "about": "The energy of two neutral atoms as they're pushed together, over that of the separate atoms in the same method. It sets how an ion scatters and slows in plasma etching, sputtering and implantation. Each value is that of the lowest electronic state found with the nuclei at rest. A real collision can be too fast to stay in that state, and can eject electrons, and in a solid the neighbours change the last few eV.", "method": "All-electron calculations in PySCF, spin-unrestricted, with scalar relativity (spin-free X2C), Gaussian nuclei, density fitting and no spin–orbit coupling. The basis is Dyall's uncontracted all-electron triple-zeta one, to which we added even-tempered diffuse functions, and d and f functions in its gaps. It has no counterpoise correction. Of the functionals, r²SCAN is the main one, and only ωB97M-V has a term for dispersion.", "search": "At each distance r²SCAN searched the spins and the numbers of filled σ, π, δ and φ orbitals, in the like double-zeta basis, with real orbitals and the symmetry C2v. It moved one electron at a time, tried the neighbouring distances' configurations and orbitals, and tried opposite spins on the two atoms. The other methods ranked up to twelve of its configurations within 2 eV of its lowest, in that basis. Its own lowest few and each of theirs were then run in the triple-zeta basis, where each method gives its lowest. They all start from r²SCAN's orbitals, so they can miss a state that it puts higher or lacks, as where Hartree–Fock would part the two spins further, or slide into another of the same symmetry. No solution's stability was tested, so one may be a saddle point, and too high. For each free atom, up to eight within 2 eV were run in every method. A d-block atom was also run from every high-spin filling of its s and d orbitals, and of their hybrids. Under about 100 eV, Hartree–Fock then made a like search of its own for the pair, and gives the lower of its two results. MP2 and CCSD(T) weren't run on that search's states.", "correlated_methods": "CCSD(T) is unrestricted MP2 in the triple-zeta basis, plus the difference between CCSD(T) and MP2 in the double-zeta one, without its highest empty orbitals. For the pair it's the lowest over the configurations that are lowest in r²SCAN, ωB97M-V or MP2. A run with an amplitude over 0.6 has broken down, and isn't counted, for the pair or for an atom. CCSD(T) also needs the same Hartree–Fock determinant in both bases. So under 100 eV it isn't given where a jump in the difference between their MP2 correlation energies suggests otherwise, as at about 0.2% of points. MP2 and CCSD(T) correlate all 22 electrons.", "formulas": "ZBL, Kr–C and Molière aren't calculations of this pair. They're the general screened Coulomb formulas that simulators of sputtering and implantation use, with the last two on Firsov's screening length, as in SDTrimSP's manual (Mutzke et al., report IPP 2019-02).", "numerical_checks": "A sample of 89 pairs was searched again, about twice as widely. Atoms with open d shells are the hardest to search, and there is one such atom in 39 of those pairs, and two in 14. Of the sample's 1845 distances, the second search was over 0.05 eV lower at 5 (at worst by 0.08 eV, for Mg–La at 2.2 Å, or 4% of its energy of 2.11 eV), and the first at 4 (at worst by 0.12 eV, for Br–Zr at 2 Å, or 7.1% of its energy of -1.67 eV). At 24 test geometries of 12 pairs, a much finer grid, exact integrals on the same density, and dropping fewer nearly dependent functions each moved r²SCAN's repulsion by at most 0.004 eV, and at most 0.7%.", "lab_check": "This sort of pair hasn't been checked against measurements, which we have only for pairs of noble gases. Pairs of noble gases missed our check against 26 curves of 14 pairs, which were fitted to the scattering of fast beams between 1954 and 1974, and mostly come from one review (Leonas, Sov. Phys. Usp. 15, 266 (1973)). At the middles of those curves, from 0.4 to 78 eV, r²SCAN's closest approach is off by a mean 5.4% (the mark was 5%, the signed mean is +3.7% and the worst 13%), CCSD(T)'s by 5.4% and the ZBL formula's by 9.7%. In its changes between pairs, of a mean 0.61 Å, r²SCAN is off by 21% (the mark was a third), with the right sign in 219 of the 222 over 0.1 Å.", "free_atoms_in_r²SCAN": {"B": {"spin": 1, "highest_filled_level_eV": -4.58}, "Cl": {"spin": 1, "highest_filled_level_eV": -8.44}}, "energies_eV": [{"distance_Å": 0.07, "r²SCAN": 10969.0, "LDA": 10964.3, "PBE0": 10969.3, "ωB97M-V": 10971.8, "Hartree–Fock": 10975.7, "MP2": 10970.7, "CCSD(T)": 10971.6, "ZBL": 10631.2, "Kr–C": 11063.5, "Molière": 10524.9}, {"distance_Å": 0.1, "r²SCAN": 6509.0, "LDA": 6503.8, "PBE0": 6508.7, "ωB97M-V": 6510.7, "Hartree–Fock": 6514.4, "MP2": 6509.5, "CCSD(T)": 6510.5, "ZBL": 6259.7, "Kr–C": 6550.2, "Molière": 6248.3}, {"distance_Å": 0.125, "r²SCAN": 4584.8, "LDA": 4579.3, "PBE0": 4584.4, "ωB97M-V": 4585.8, "Hartree–Fock": 4590.3, "MP2": 4585.1, "CCSD(T)": 4585.9, "ZBL": 4382.8, "Kr–C": 4605.6, "Molière": 4402.4}, {"distance_Å": 0.15, "r²SCAN": 3402.1, "LDA": 3396.3, "PBE0": 3401.7, "ωB97M-V": 3403.0, "Hartree–Fock": 3407.7, "MP2": 3402.5, "CCSD(T)": 3403.4, "ZBL": 3219.8, "Kr–C": 3400.6, "Molière": 3255.3}, {"distance_Å": 0.2, "r²SCAN": 2075.2, "LDA": 2069.0, "PBE0": 2075.3, "ωB97M-V": 2076.6, "Hartree–Fock": 2081.9, "MP2": 2076.9, "CCSD(T)": 2077.7, "ZBL": 1906.8, "Kr–C": 2041.7, "Molière": 1960.2}, {"distance_Å": 0.25, "r²SCAN": 1360.4, "LDA": 1354.9, "PBE0": 1360.5, "ωB97M-V": 1361.6, "Hartree–Fock": 1367.4, "MP2": 1362.1, "CCSD(T)": 1363.0, "ZBL": 1223.4, "Kr–C": 1333.4, "Molière": 1288.1}, {"distance_Å": 0.3, "r²SCAN": 922.3, "LDA": 917.6, "PBE0": 922.3, "ωB97M-V": 923.3, "Hartree–Fock": 927.8, "MP2": 923.4, "CCSD(T)": 924.1, "ZBL": 827.6, "Kr–C": 920.0, "Molière": 899.0}, {"distance_Å": 0.35, "r²SCAN": 641.5, "LDA": 637.4, "PBE0": 641.5, "ωB97M-V": 642.3, "Hartree–Fock": 646.0, "MP2": 642.1, "CCSD(T)": 642.8, "ZBL": 581.9, "Kr–C": 659.7, "Molière": 655.8}, {"distance_Å": 0.4, "r²SCAN": 457.9, "LDA": 454.2, "PBE0": 458.0, "ωB97M-V": 458.7, "Hartree–Fock": 461.8, "MP2": 458.4, "CCSD(T)": 459.0, "ZBL": 421.6, "Kr–C": 486.7, "Molière": 494.6}, {"distance_Å": 0.45, "r²SCAN": 335.8, "LDA": 332.4, "PBE0": 335.9, "ωB97M-V": 336.6, "Hartree–Fock": 339.4, "MP2": 336.3, "CCSD(T)": 336.9, "ZBL": 312.9, "Kr–C": 367.2, "Molière": 382.7}, {"distance_Å": 0.5, "r²SCAN": 253.2, "LDA": 250.0, "PBE0": 253.3, "ωB97M-V": 253.9, "Hartree–Fock": 256.6, "MP2": 253.6, "CCSD(T)": 254.2, "ZBL": 237.0, "Kr–C": 282.1, "Molière": 302.1}, {"distance_Å": 0.6, "r²SCAN": 155.4, "LDA": 152.6, "PBE0": 155.5, "ωB97M-V": 156.1, "Hartree–Fock": 158.6, "MP2": 155.9, "CCSD(T)": 156.5, "ZBL": 142.6, "Kr–C": 173.7, "Molière": 196.7}, {"distance_Å": 0.7, "r²SCAN": 101.6, "LDA": 99.51, "PBE0": 101.6, "ωB97M-V": 102.1, "Hartree–Fock": 104.0, "MP2": 102.0, "CCSD(T)": 102.4, "ZBL": 90.22, "Kr–C": 111.9, "Molière": 133.4}, {"distance_Å": 0.8, "r²SCAN": 64.64, "LDA": 62.33, "PBE0": 64.38, "ωB97M-V": 64.36, "Hartree–Fock": 66.88, "MP2": 64.12, "CCSD(T)": 64.58, "ZBL": 59.28, "Kr–C": 74.64, "Molière": 93.02}, {"distance_Å": 0.9, "r²SCAN": 38.15, "LDA": 36.15, "PBE0": 37.95, "ωB97M-V": 37.88, "Hartree–Fock": 40.29, "MP2": 37.66, "CCSD(T)": 38.14, "ZBL": 40.11, "Kr–C": 51.21, "Molière": 66.12}, {"distance_Å": 1.0, "r²SCAN": 20.71, "LDA": 19.02, "PBE0": 20.58, "ωB97M-V": 20.48, "Hartree–Fock": 22.71, "MP2": 20.29, "CCSD(T)": 20.77, "ZBL": 27.77, "Kr–C": 35.95, "Molière": 47.67}, {"distance_Å": 1.1, "r²SCAN": 9.736, "LDA": 8.279, "PBE0": 9.648, "ωB97M-V": 9.53, "Hartree–Fock": 11.59, "MP2": 9.369, "CCSD(T)": 9.816, "ZBL": 19.6, "Kr–C": 25.73, "Molière": 34.75}, {"distance_Å": 1.2, "r²SCAN": 3.009, "LDA": 1.735, "PBE0": 2.953, "ωB97M-V": 2.828, "Hartree–Fock": 4.742, "MP2": 2.692, "CCSD(T)": 3.102, "ZBL": 14.06, "Kr–C": 18.7, "Molière": 25.55}, {"distance_Å": 1.3, "r²SCAN": -1.005, "LDA": -2.141, "PBE0": -1.038, "ωB97M-V": -1.163, "Hartree–Fock": 0.642, "MP2": -1.276, "CCSD(T)": -0.908, "ZBL": 10.22, "Kr–C": 13.77, "Molière": 18.93}, {"distance_Å": 1.4, "r²SCAN": -3.314, "LDA": -4.348, "PBE0": -3.33, "ωB97M-V": -3.452, "Hartree–Fock": -1.723, "MP2": -3.54, "CCSD(T)": -3.214, "ZBL": 7.528, "Kr–C": 10.25, "Molière": 14.11}], "closest_approach": {"about": "The turning point of a head-on collision with that energy in the centre-of-mass frame, by interpolating each method's energies.", "values": [{"energy_eV": 1, "distance_Å": {"r²SCAN": 1.243, "LDA": 1.215, "PBE0": 1.242, "ωB97M-V": 1.239, "Hartree–Fock": 1.289, "MP2": 1.236, "CCSD(T)": 1.246, "ZBL": 2.162, "Kr–C": 2.277, "Molière": 2.365}, "formulas'_errors_in_%_of_r²SCAN's_distance": {"ZBL": 73.8, "Kr–C": 83.1, "Molière": 90.2}, "of_the_methods_but_Hartree–Fock": {"spread_in_%_of_r²SCAN's_distance": 2.4, "against_ZBL": "all stop the atoms closer together"}}, {"energy_eV": 3, "distance_Å": {"r²SCAN": 1.2, "LDA": 1.176, "PBE0": 1.199, "ωB97M-V": 1.197, "Hartree–Fock": 1.236, "MP2": 1.194, "CCSD(T)": 1.202, "ZBL": 1.724, "Kr–C": 1.847, "Molière": 1.953}, "formulas'_errors_in_%_of_r²SCAN's_distance": {"ZBL": 43.6, "Kr–C": 53.9, "Molière": 62.7}, "of_the_methods_but_Hartree–Fock": {"spread_in_%_of_r²SCAN's_distance": 2.2, "against_ZBL": "all stop the atoms closer together"}}, {"energy_eV": 10, "distance_Å": {"r²SCAN": 1.097, "LDA": 1.08, "PBE0": 1.096, "ωB97M-V": 1.095, "Hartree–Fock": 1.119, "MP2": 1.093, "CCSD(T)": 1.098, "ZBL": 1.307, "Kr–C": 1.408, "Molière": 1.519}, "formulas'_errors_in_%_of_r²SCAN's_distance": {"ZBL": 19.2, "Kr–C": 28.4, "Molière": 38.5}, "of_the_methods_but_Hartree–Fock": {"spread_in_%_of_r²SCAN's_distance": 1.6, "against_ZBL": "all stop the atoms closer together"}}, {"energy_eV": 30, "distance_Å": {"r²SCAN": 0.941, "LDA": 0.931, "PBE0": 0.94, "ωB97M-V": 0.94, "Hartree–Fock": 0.953, "MP2": 0.939, "CCSD(T)": 0.941, "ZBL": 0.979, "Kr–C": 1.053, "Molière": 1.147}, "formulas'_errors_in_%_of_r²SCAN's_distance": {"ZBL": 4.0, "Kr–C": 11.9, "Molière": 21.9}, "of_the_methods_but_Hartree–Fock": {"spread_in_%_of_r²SCAN's_distance": 1.1, "against_ZBL": "all stop the atoms closer together"}}, {"energy_eV": 100, "distance_Å": {"r²SCAN": 0.704, "LDA": 0.699, "PBE0": 0.704, "ωB97M-V": 0.705, "Hartree–Fock": 0.709, "MP2": 0.704, "CCSD(T)": 0.705, "ZBL": 0.677, "Kr–C": 0.727, "Molière": 0.779}, "formulas'_errors_in_%_of_r²SCAN's_distance": {"ZBL": -3.8, "Kr–C": 3.3, "Molière": 10.8}, "of_the_methods_but_Hartree–Fock": {"spread_in_%_of_r²SCAN's_distance": 0.9, "against_ZBL": "all stop the atoms farther apart"}}, {"energy_eV": 300, "distance_Å": {"r²SCAN": 0.4694, "LDA": 0.4675, "PBE0": 0.4695, "ωB97M-V": 0.4698, "Hartree–Fock": 0.4715, "MP2": 0.4697, "CCSD(T)": 0.47, "ZBL": 0.4574, "Kr–C": 0.4881, "Molière": 0.502}, "formulas'_errors_in_%_of_r²SCAN's_distance": {"ZBL": -2.6, "Kr–C": 4.0, "Molière": 6.8}, "of_the_methods_but_Hartree–Fock": {"spread_in_%_of_r²SCAN's_distance": 0.5, "against_ZBL": "all stop the atoms farther apart"}}, {"energy_eV": 1000, "distance_Å": {"r²SCAN": 0.2893, "LDA": 0.2886, "PBE0": 0.2893, "ωB97M-V": 0.2894, "Hartree–Fock": 0.29, "MP2": 0.2894, "CCSD(T)": 0.2895, "ZBL": 0.2751, "Kr–C": 0.2882, "Molière": 0.2845}, "formulas'_errors_in_%_of_r²SCAN's_distance": {"ZBL": -4.9, "Kr–C": -0.4, "Molière": -1.7}, "of_the_methods_but_Hartree–Fock": {"spread_in_%_of_r²SCAN's_distance": 0.3, "against_ZBL": "all stop the atoms farther apart"}}, {"energy_eV": 3000, "distance_Å": {"r²SCAN": 0.1617, "LDA": 0.1615, "PBE0": 0.1617, "ωB97M-V": 0.1617, "Hartree–Fock": 0.1619, "MP2": 0.1617, "CCSD(T)": 0.1617, "ZBL": 0.1562, "Kr–C": 0.1613, "Molière": 0.1574}, "formulas'_errors_in_%_of_r²SCAN's_distance": {"ZBL": -3.4, "Kr–C": -0.2, "Molière": -2.7}, "of_the_methods_but_Hartree–Fock": {"spread_in_%_of_r²SCAN's_distance": 0.1, "against_ZBL": "all stop the atoms farther apart"}}]}, "momentum_transfer_cross_section": {"about": "The classical scattering integral of 1 − cos θ over the impact area, at that energy in the centre-of-mass frame, by our own quadrature. A calculated curve counts only where it's positive, so the pair's attraction is left out. The nuclear stopping is the energy that the moving atom loses to one at rest, integrated over the impact area, and so is that area times half its loss in a head-on collision. It's for the elements' mean masses, and leaves out electronic stopping.", "values": [{"energy_eV": 100, "area_Å²": {"r²SCAN": 1.97, "LDA": 1.93, "PBE0": 1.96, "ωB97M-V": 1.96, "Hartree–Fock": 2.0, "MP2": 1.96, "CCSD(T)": 1.97, "ZBL": 1.84, "Kr–C": 2.13, "Molière": 2.51}, "formulas'_errors_in_%_of_r²SCAN's_area": {"ZBL": -6.2, "Kr–C": 8.5, "Molière": 27.5}, "nuclear_stopping": {"B on Cl": {"energy_in_the_laboratory_eV": 130, "eV_Å²": {"r²SCAN": 91.8, "ZBL": 86.1}}, "Cl on B": {"energy_in_the_laboratory_eV": 428, "eV_Å²": {"r²SCAN": 301.0, "ZBL": 282.0}}}}, {"energy_eV": 300, "area_Å²": {"r²SCAN": 0.958, "LDA": 0.948, "PBE0": 0.959, "ωB97M-V": 0.961, "Hartree–Fock": 0.97, "MP2": 0.96, "CCSD(T)": 0.962, "ZBL": 0.885, "Kr–C": 1.02, "Molière": 1.12}, "formulas'_errors_in_%_of_r²SCAN's_area": {"ZBL": -7.6, "Kr–C": 6.0, "Molière": 17.3}, "nuclear_stopping": {"B on Cl": {"energy_in_the_laboratory_eV": 391, "eV_Å²": {"r²SCAN": 134.0, "ZBL": 124.0}}, "Cl on B": {"energy_in_the_laboratory_eV": 1284, "eV_Å²": {"r²SCAN": 441.0, "ZBL": 407.0}}}}, {"energy_eV": 1000, "area_Å²": {"r²SCAN": 0.378, "LDA": 0.376, "PBE0": 0.378, "ωB97M-V": 0.379, "Hartree–Fock": 0.38, "MP2": 0.379, "CCSD(T)": 0.379, "ZBL": 0.347, "Kr–C": 0.388, "Molière": 0.392}, "formulas'_errors_in_%_of_r²SCAN's_area": {"ZBL": -8.3, "Kr–C": 2.6, "Molière": 3.8}, "nuclear_stopping": {"B on Cl": {"energy_in_the_laboratory_eV": 1305, "eV_Å²": {"r²SCAN": 177.0, "ZBL": 162.0}}, "Cl on B": {"energy_in_the_laboratory_eV": 4279, "eV_Å²": {"r²SCAN": 580.0, "ZBL": 531.0}}}}, {"energy_eV": 3000, "area_Å²": {"r²SCAN": 0.137, "LDA": 0.137, "PBE0": 0.137, "ωB97M-V": 0.137, "Hartree–Fock": 0.138, "MP2": 0.137, "CCSD(T)": 0.137, "ZBL": 0.125, "Kr–C": 0.136, "Molière": 0.131}, "formulas'_errors_in_%_of_r²SCAN's_area": {"ZBL": -8.9, "Kr–C": -1.2, "Molière": -4.6}, "nuclear_stopping": {"B on Cl": {"energy_in_the_laboratory_eV": 3915, "eV_Å²": {"r²SCAN": 192.0, "ZBL": 175.0}}, "Cl on B": {"energy_in_the_laboratory_eV": 12838, "eV_Å²": {"r²SCAN": 631.0, "ZBL": 575.0}}}}]}, "electronic_states": {"about": "In r²SCAN. The screening is the energy as a share of the bare nuclei's repulsion. The spin is the excess of electrons with one spin over those with the other, or 2S. Where S² is well over S(S + 1), the determinant mixes several spin states, and its spin needn't be the true ground state's. Other methods' spins are given where their lowest configuration's differs. A dipole is positive if the second atom's end is. The next configuration's energy is over the lowest's, and is given only where one that was run lies within 1 eV. It has to differ in its numbers of σ, π, δ or φ electrons, or of doubly filled orbitals.", "values": [{"distance_Å": 0.07, "screening": 0.627, "electrons": "12 σ, 10 π", "spin": 4, "S²": 6.0, "highest_filled_level_eV": -3.08, "dipole_D": 2.8, "next_configuration_eV": 0.26, "starts_tried": 17}, {"distance_Å": 0.1, "screening": 0.532, "electrons": "12 σ, 10 π", "spin": 4, "S²": 6.0, "highest_filled_level_eV": -3.01, "dipole_D": 3.31, "next_configuration_eV": 0.54, "starts_tried": 17}, {"distance_Å": 0.125, "screening": 0.468, "electrons": "13 σ, 9 π", "spin": 2, "S²": 2.01, "highest_filled_level_eV": -2.89, "dipole_D": 3.27, "next_configuration_eV": 0.66, "starts_tried": 18}, {"distance_Å": 0.15, "screening": 0.417, "electrons": "13 σ, 9 π", "spin": 2, "S²": 2.0, "highest_filled_level_eV": -2.86, "dipole_D": 3.28, "next_configuration_eV": 0.62, "starts_tried": 16}, {"distance_Å": 0.2, "screening": 0.339, "electrons": "12 σ, 10 π", "spin": 2, "S²": 2.0, "highest_filled_level_eV": -1.33, "dipole_D": -4.07, "next_configuration_eV": 0.19, "starts_tried": 14}, {"distance_Å": 0.25, "screening": 0.278, "electrons": "12 σ, 10 π", "spin": 2, "S²": 2.0, "highest_filled_level_eV": -1.9, "dipole_D": -3.79, "starts_tried": 11}, {"distance_Å": 0.3, "screening": 0.226, "electrons": "12 σ, 10 π", "spin": 2, "S²": 2.0, "highest_filled_level_eV": -2.42, "dipole_D": -3.51, "starts_tried": 11}, {"distance_Å": 0.35, "screening": 0.183, "electrons": "12 σ, 10 π", "spin": 2, "S²": 2.0, "highest_filled_level_eV": -2.74, "dipole_D": -3.27, "starts_tried": 11}, {"distance_Å": 0.4, "screening": 0.15, "electrons": "12 σ, 10 π", "spin": 2, "S²": 2.0, "highest_filled_level_eV": -2.91, "dipole_D": -3.06, "starts_tried": 11}, {"distance_Å": 0.45, "screening": 0.123, "electrons": "12 σ, 10 π", "spin": 2, "S²": 2.0, "highest_filled_level_eV": -3.0, "dipole_D": -2.85, "starts_tried": 11}, {"distance_Å": 0.5, "screening": 0.103, "electrons": "12 σ, 10 π", "spin": 2, "S²": 2.0, "highest_filled_level_eV": -3.03, "dipole_D": -2.65, "starts_tried": 11}, {"distance_Å": 0.6, "screening": 0.0762, "electrons": "12 σ, 10 π", "spin": 2, "S²": 2.01, "highest_filled_level_eV": -2.99, "dipole_D": -2.37, "starts_tried": 12}, {"distance_Å": 0.7, "screening": 0.0581, "electrons": "13 σ, 9 π", "spin": 2, "S²": 2.01, "highest_filled_level_eV": -3.14, "dipole_D": 0.4, "starts_tried": 12}, {"distance_Å": 0.8, "screening": 0.0422, "electrons": "14 σ, 8 π", "spin": 0, "S²": 0.0, "highest_filled_level_eV": -3.77, "dipole_D": 4.75, "next_configuration_eV": 0.66, "starts_tried": 9}, {"distance_Å": 0.9, "screening": 0.028, "electrons": "14 σ, 8 π", "spin": 0, "S²": 0.0, "highest_filled_level_eV": -4.25, "dipole_D": 4.9, "starts_tried": 7}, {"distance_Å": 1.0, "screening": 0.0169, "electrons": "14 σ, 8 π", "spin": 0, "S²": 0.0, "highest_filled_level_eV": -4.52, "dipole_D": 4.84, "starts_tried": 7}, {"distance_Å": 1.1, "screening": 0.00875, "electrons": "14 σ, 8 π", "spin": 0, "S²": 0.0, "highest_filled_level_eV": -4.71, "dipole_D": 4.71, "starts_tried": 7}, {"distance_Å": 1.2, "screening": 0.00295, "electrons": "14 σ, 8 π", "spin": 0, "S²": 0.0, "highest_filled_level_eV": -4.9, "dipole_D": 4.48, "starts_tried": 7}, {"distance_Å": 1.3, "screening": -0.00107, "electrons": "14 σ, 8 π", "spin": 0, "S²": 0.0, "highest_filled_level_eV": -5.13, "dipole_D": 4.13, "starts_tried": 7}, {"distance_Å": 1.4, "screening": -0.00379, "electrons": "14 σ, 8 π", "spin": 0, "S²": 0.0, "highest_filled_level_eV": -5.4, "dipole_D": 3.67, "starts_tried": 7}]}, "convergence_with_the_basis": [{"distance_Å": 0.15, "r²SCAN_eV": {"double_zeta": 3409.5, "triple_zeta": 3402.1, "quadruple_zeta": 3401.4}, "triple_over_quadruple_in_%": 0.0}, {"distance_Å": 0.45, "r²SCAN_eV": {"double_zeta": 337.7, "triple_zeta": 335.8, "quadruple_zeta": 335.7}, "triple_over_quadruple_in_%": 0.0}, {"distance_Å": 0.9, "r²SCAN_eV": {"double_zeta": 38.81, "triple_zeta": 38.15, "quadruple_zeta": 38.11}, "triple_over_quadruple_in_%": 0.1}, {"distance_Å": 1.2, "r²SCAN_eV": {"double_zeta": 3.323, "triple_zeta": 3.009, "quadruple_zeta": 2.994}, "triple_over_quadruple_in_%": 0.5}], "against_VASP": {"about": "How close VASP's PAW files can come. These are other runs than those above: r²SCAN without spin and with Fermi smearing of 0.3 eV, for the pair and its atoms, so that both codes treat spin and occupations alike. The values are free energies. VASP had its PBE-made files, a cubic box of 11 Å and the stated cutoff. Its error is against PySCF with all electrons, and includes those of its frozen cores, its overlapping spheres, its cutoff and its box, and that of PySCF's basis. The box's reached 3.5% in tests with Cs, at 3 eV. VASP's error is given as a percentage only where the all-electron repulsion is over 3 eV. A null is a run that didn't converge or finish, as VASP's may not where its spheres overlap far.", "values": [{"distance_Å": 0.5, "all_electrons_eV": 254.0, "VASP_eV": {"B and Cl at 400 eV": 231.1, "B_h_GW and Cl_h at 900 eV": 203.6}, "error_in_%": {"B and Cl at 400 eV": -9.0, "B_h_GW and Cl_h at 900 eV": -19.8}}, {"distance_Å": 0.6, "all_electrons_eV": 156.1, "VASP_eV": {"B and Cl at 400 eV": 155.5, "B_h_GW and Cl_h at 900 eV": 140.6}, "error_in_%": {"B and Cl at 400 eV": -0.4, "B_h_GW and Cl_h at 900 eV": -10.0}}, {"distance_Å": 0.7, "all_electrons_eV": 102.0, "VASP_eV": {"B and Cl at 400 eV": 103.4, "B_h_GW and Cl_h at 900 eV": 98.63}, "error_in_%": {"B and Cl at 400 eV": 1.3, "B_h_GW and Cl_h at 900 eV": -3.3}}, {"distance_Å": 0.8, "all_electrons_eV": 64.65, "VASP_eV": {"B and Cl at 400 eV": 65.79, "B_h_GW and Cl_h at 900 eV": 64.86}, "error_in_%": {"B and Cl at 400 eV": 1.8, "B_h_GW and Cl_h at 900 eV": 0.3}}, {"distance_Å": 0.9, "all_electrons_eV": 38.26, "VASP_eV": {"B and Cl at 400 eV": 39.24, "B_h_GW and Cl_h at 900 eV": 38.46}, "error_in_%": {"B and Cl at 400 eV": 2.6, "B_h_GW and Cl_h at 900 eV": 0.5}}, {"distance_Å": 1.0, "all_electrons_eV": 20.84, "VASP_eV": {"B and Cl at 400 eV": 21.37, "B_h_GW and Cl_h at 900 eV": 20.77}, "error_in_%": {"B and Cl at 400 eV": 2.5, "B_h_GW and Cl_h at 900 eV": -0.3}}, {"distance_Å": 1.1, "all_electrons_eV": 9.866, "VASP_eV": {"B and Cl at 400 eV": 9.967, "B_h_GW and Cl_h at 900 eV": 9.761}, "error_in_%": {"B and Cl at 400 eV": 1.0, "B_h_GW and Cl_h at 900 eV": -1.1}}, {"distance_Å": 1.2, "all_electrons_eV": 3.141, "VASP_eV": {"B and Cl at 400 eV": 3.039, "B_h_GW and Cl_h at 900 eV": 3.066}, "error_in_%": {"B and Cl at 400 eV": -3.2, "B_h_GW and Cl_h at 900 eV": -2.4}}, {"distance_Å": 1.3, "all_electrons_eV": -0.872, "VASP_eV": {"B and Cl at 400 eV": -1.003, "B_h_GW and Cl_h at 900 eV": -0.922}}, {"distance_Å": 1.4, "all_electrons_eV": -3.18, "VASP_eV": {"B and Cl at 400 eV": -3.279, "B_h_GW and Cl_h at 900 eV": -3.215}}, {"distance_Å": 1.5, "all_electrons_eV": -4.426, "VASP_eV": {"B and Cl at 400 eV": -4.491, "B_h_GW and Cl_h at 900 eV": -4.452}}, {"distance_Å": 1.6, "all_electrons_eV": -5.015, "VASP_eV": {"B and Cl at 400 eV": -5.059, "B_h_GW and Cl_h at 900 eV": -5.035}}]}, "run_times": ["a free atom's levels in PySCF, in r²SCAN and then Hartree–Fock, to choose its frozen core, 2 runs (1 atoms): 2 s each on 16 vCPUs (AMD EPYC).", "all-electron runs of a free atom in PySCF: a search of its configurations in r²SCAN, and then LDA, PBE0, ωB97M-V, Hartree–Fock, MP2 and CCSD(T), 2 runs (1 atoms): 6 to 9 s each on 16 vCPUs (AMD EPYC).", "all-electron runs of the pair at each distance in PySCF: a search of its configurations in r²SCAN, and then LDA, PBE0, ωB97M-V, Hartree–Fock, MP2 and CCSD(T) (2 atoms): 621 s on 16 vCPUs (AMD EPYC).", "a search of the pair's configurations, in all-electron Hartree–Fock in PySCF (2 atoms): 29 s on 16 vCPUs (Intel Xeon).", "all-electron r²SCAN single points without spin in PySCF, of the pair and its atoms (2 atoms): 20 s on 16 vCPUs (AMD EPYC)."]}